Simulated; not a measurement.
{"formula": "BaNiO3", "space_group": "P6_3/mmc", "property": "point defect", "of": {"defect": "interstitial H"}, "method": {"name": "DD-RSH-CAM supercell at one k-point, with the atoms held where r²SCAN left them after a search in PBEsol, and corrected for its size", "program": "VASP 6.6.1, with our DFT code for the band gap and the permittivities, and pydefect 0.10.1 for the correction", "known_error": "This sort of defect wasn't checked systematically, but donors' levels deeper than 0.1 eV were 0.4 eV from measured ones on average, and anion vacancies' 0.2 eV."}, "notes": ["Charges from +1 to −1 were calculated, in a supercell of 60 atoms whose images lie 9.6 Å apart. There, at one mean-value k-point, away from Γ, VASP relaxed twelve defect structures with PBEsol, and then, with r²SCAN, the best at each charge that the defect held. A relaxation stops, often at its first step in the second functional, once it is predicted to gain under 4 meV more in the first or 8 meV in the second, and that gain is counted. One that runs out of steps may have up to 50 meV left. The size correction (after Kumagai and Oba) uses a static permittivity of 12 to 103 by axis.", "VASP then ran DD-RSH-CAM on three of the defect's structures and on the perfect cell, with the atoms held. Those are the states that were stable in r²SCAN or might become so, and the hybrid hasn't tested any other charge. The valence-band top is the perfect cell's highest level, moved by r²SCAN's step from its k-point to the true top, and the gap of 4.3 eV is DD-RSH-CAM's by our DFT code. DD-RSH-CAM's share of exact exchange falls from 100% at short range to 18% at long range, which is the inverse of the crystal's electronic permittivity, and is half way between at 0.3 Å. Where a band edge is made of d levels whose shell isn't full, DD-RSH-CAM's gap can be far too wide: by 1 to 3 eV in the monoxides from MnO to NiO (Liu et al., 2020, J. Phys.: Condens. Matter 32, 015502). In our tests it is 0.7 eV too wide in TiO₂, whose shell is empty, and in LiCoO₂, whose cobalt has no moment, it is 6.5 eV where HSE06 gives 4.2.", "The remaining notes are on the crystal's structure and ground state.", "The gap in r²SCAN is typically 20 to 30% too narrow, by our tests."], "caution": "Some of these results are doubtful; see the notes after them.", "structure": {"cell": {"a": 5.65, "c": 4.779}, "sites": [["Ba", "2c", "1/3", "2/3", 0.25], ["Ni", "2a", 0, 0, 0], ["O", "6h", 0.8533, 0.7066, 0.25]], "relaxed_in": "r²SCAN", "starting_structure": "a measured one from the Crystallography Open Database"}, "values": {"host_band_gap_eV": 4.32, "stable_charges": null, "transition_levels": null}, "ground_state": {"method": "r²SCAN", "program": "our DFT code", "energy_above_hull_meV_per_atom": 0, "magnetic_order": "none"}, "notes_on_the_results": {"notes": ["The defect seems to be neutral at every Fermi level, with no level found in the gap. No positive state was found to be stable in the gap. No negative state was found to be stable in the gap.", "Counting from the valence-band top, the study from r²SCAN's energies, in HSE06's gap of 3.3 eV, has (+1/0) at 2.42 eV; (0/−1) at 3.07 eV. That puts (+1/0) 0.83 eV and (0/−1) 0.18 eV below HSE06's conduction-band bottom.", "At a charge of 0, with one unpaired electron, it has 1 O at 0.97 Å.", "At a charge of 0, DD-RSH-CAM leaves a force of 2.3 eV/Å, net of any in the perfect cell, on an atom, so that state might gain up to some tenths of an eV by relaxing.", "At a charge of 0 the host's own atoms have taken moments in the hybrid, which the runs without spin lack. That can make it far too stable, so these levels and energies can't be trusted.", "In our runs such a defect very seldom keeps an odd electron at every Fermi level, so another stable charge and its level may well have been missed. Only its likeliest places were calculated, so a lower one may have been missed. Only the nearest neighbours are listed, so longer bonds may be left out. The host's Ni may turn high-spin beside a defect, which wasn't sought, so lower states may have been missed."]}, "run_times": {"this_property": ["Our DFT code, r²SCAN DFPT permittivity and Born charges with their ground state (10 atoms, 150 k-points, further k-points of its own for the field's response): 7 s on 16 vCPUs (Intel Xeon).", "Our DFT code, RPA@r²SCAN dielectric matrix at one q-point with its ground state (10 atoms, 2×2×2 k-mesh, 1,186 empty bands, 150 eV screening cutoff): 15 s on 16 vCPUs (AMD EPYC).", "Our DFT code, DD-RSH-CAM single point (10 atoms, 80 k-points): 19 s on 16 vCPUs (AMD EPYC).", "Our DFT code, DD-RSH-CAM's screened stand-in single point with band energies, 2 runs (10 atoms, 80 k-points): 28 s (bands at 1 k-point) and 36 s (bands at 2 k-points) on 16 vCPUs (AMD EPYC).", "Our DFT code, r²SCAN single point (10 atoms, 80 k-points): 6 s on 4 vCPUs (AMD EPYC).", "Our DFT code, HSE06 single point with band energies (10 atoms, 80 k-points, bands at 2 k-points): 32 s on 16 vCPUs (AMD EPYC).", "Our DFT code, r²SCAN single point with band energies (10 atoms, 150 k-points, bands at 4 k-points): 6 s on 4 vCPUs (AMD EPYC).", "Our DFT code, r²SCAN DFPT Γ-point phonons, permittivity and Born charges with their ground state (10 atoms, 150 k-points, further k-points of its own for the field's response): 18 s on 16 vCPUs (AMD EPYC).", "Our DFT code, r²SCAN DFPT Γ-point phonons with their ground state (10 atoms, 576 k-points): 37 s on 16 vCPUs (AMD EPYC).", "pydefect, finite-size charge corrections, 14 runs: 2 to 3 s each on 4 vCPUs, summing to 38 s.", "Its runs, timed or not, include those on the perfect crystal, and the semilocal search for the defect's structures."]}}